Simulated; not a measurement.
{"series": "ZrO2 with n Mg on cation sites and 2n Nb on cation sites, in a cell of 32 formula units, stress-free", "what_changes": "the number n", "about": "These values are gathered from the members' own records, and the series may have further members that aren't given here. A pair of members is compared in the methods that have both. The methods disagree on it if two put it in opposite orders, each by more than any stated margin, and it's otherwise too close to tell if one is within that margin. Signs are counted likewise. A percentage is null where the mean size is within the margin. Agreement between methods doesn't show that they're right.", "quantities": [{"quantity": "the monoclinic (P2₁/c) phase's energy over the polar phase's, in meV per formula unit", "methods_and_checks": ["DFT, from structures that the learned potential PET-MAD proposed. Each semilocal functional has its own relaxations, and any other method is a single point on those of r²SCAN+rVV10. The nearest checks against measurements follow, for r²SCAN+rVV10. The tetragonal phase's energy over the monoclinic's at 0 K, against the heats of that change in hot HfO2 and ZrO2: 28% too high on 2 values (mark 30%); the change is 98% off. This missed our marks. Whether the dopants with which one lab found a high remanent polarisation (Y, La, Sr, Ba, Nd, Sm and Er) favour polar over monoclinic HfO2, at 6.25%, more than those with a low one (Al, Ga, In, Mg, Co and Ni): 42 of 42 pairs go the right way. This met our marks. The order within either group wasn't tested. Which way HfO2's phases move with more Y, Sr, Ba, Mg or Ce, against experiment: 5 of 6 go the right way. This met our marks. The wrong one is Mg's."], "members": [{"member": "n = 0 (Zr32O64)", "r²SCAN+rVV10": -34.2, "r²SCAN": -50.4, "PBEsol": -52.7, "LDA": -39.5, "HSE06": -62.7, "RPA@r²SCAN": -39.3}, {"member": "n = 1 (Zr29Nb2MgO64)", "r²SCAN+rVV10": -32.7, "r²SCAN": -48.2, "PBEsol": -50.7, "LDA": -37.9, "HSE06": -59.6}, {"member": "n = 2 (Zr26Nb4Mg2O64)", "r²SCAN+rVV10": -45.9, "r²SCAN": -60.2, "PBEsol": -62.7, "LDA": -50.8, "HSE06": -72.2}], "agreement": {"margin": 2.0, "all methods": {"on_each_member's_sign": {"agree": 3, "disagree": 0}, "on_each_pair's_order": {"agree": 2, "disagree": 0, "too_close_to_tell": 1}}, "r²SCAN against r²SCAN+rVV10": {"on_each_member's_sign": {"agree": 3, "disagree": 0}, "on_each_pair's_order": {"agree": 2, "disagree": 0, "too_close_to_tell": 1}, "mean_difference": -15.3, "mean_absolute_difference_as_percent_of_the_mean_size": 40.8, "mean_absolute_difference_in_changes_between_members_as_percent_of_their_mean_size": 14.4}, "PBEsol against r²SCAN+rVV10": {"on_each_member's_sign": {"agree": 3, "disagree": 0}, "on_each_pair's_order": {"agree": 2, "disagree": 0, "too_close_to_tell": 1}, "mean_difference": -17.8, "mean_absolute_difference_as_percent_of_the_mean_size": 47.3, "mean_absolute_difference_in_changes_between_members_as_percent_of_their_mean_size": 12.9}, "LDA against r²SCAN+rVV10": {"on_each_member's_sign": {"agree": 3, "disagree": 0}, "on_each_pair's_order": {"agree": 2, "disagree": 0, "too_close_to_tell": 1}, "mean_difference": -5.13, "mean_absolute_difference_as_percent_of_the_mean_size": 13.7, "mean_absolute_difference_in_changes_between_members_as_percent_of_their_mean_size": 3.0}, "HSE06 against r²SCAN+rVV10": {"on_each_member's_sign": {"agree": 3, "disagree": 0}, "on_each_pair's_order": {"agree": 2, "disagree": 0, "too_close_to_tell": 1}, "mean_difference": -27.2, "mean_absolute_difference_as_percent_of_the_mean_size": 72.4, "mean_absolute_difference_in_changes_between_members_as_percent_of_their_mean_size": 16.7}}}, {"quantity": "the tetragonal (P4₂/nmc) phase's energy over the polar phase's, in meV per formula unit", "methods_and_checks": ["DFT, from structures that the learned potential PET-MAD proposed. Each semilocal functional has its own relaxations, and any other method is a single point on those of r²SCAN+rVV10. The nearest checks against measurements follow, for r²SCAN+rVV10. The tetragonal phase's energy over the monoclinic's at 0 K, against the heats of that change in hot HfO2 and ZrO2: 28% too high on 2 values (mark 30%); the change is 98% off. This missed our marks. Whether the dopants with which one lab found a high remanent polarisation (Y, La, Sr, Ba, Nd, Sm and Er) favour polar over monoclinic HfO2, at 6.25%, more than those with a low one (Al, Ga, In, Mg, Co and Ni): 42 of 42 pairs go the right way. This met our marks. The order within either group wasn't tested. Which way HfO2's phases move with more Y, Sr, Ba, Mg or Ce, against experiment: 5 of 6 go the right way. This met our marks. The wrong one is Mg's."], "members": [{"member": "n = 0 (Zr32O64)", "r²SCAN+rVV10": 26.8, "r²SCAN": 30.4, "PBEsol": 26.0, "LDA": 10.1, "HSE06": 31.7, "RPA@r²SCAN": 24.3}, {"member": "n = 1 (Zr29Nb2MgO64)", "r²SCAN+rVV10": 19.2, "r²SCAN": 21.4, "PBEsol": 20.1, "LDA": 7.1, "HSE06": 21.9}, {"member": "n = 2 (Zr26Nb4Mg2O64)", "r²SCAN+rVV10": 21.2, "r²SCAN": 22.0, "PBEsol": 22.1, "LDA": 11.1, "HSE06": 22.5}], "agreement": {"margin": 2.0, "all methods": {"on_each_member's_sign": {"agree": 3, "disagree": 0}, "on_each_pair's_order": {"agree": 1, "disagree": 0, "too_close_to_tell": 2}}, "r²SCAN against r²SCAN+rVV10": {"on_each_member's_sign": {"agree": 3, "disagree": 0}, "on_each_pair's_order": {"agree": 2, "disagree": 0, "too_close_to_tell": 1}, "mean_difference": 2.2, "mean_absolute_difference_as_percent_of_the_mean_size": 9.8, "mean_absolute_difference_in_changes_between_members_as_percent_of_their_mean_size": 36.8}, "PBEsol against r²SCAN+rVV10": {"on_each_member's_sign": {"agree": 3, "disagree": 0}, "on_each_pair's_order": {"agree": 2, "disagree": 0, "too_close_to_tell": 1}, "mean_difference": 0.333, "mean_absolute_difference_as_percent_of_the_mean_size": 3.9, "mean_absolute_difference_in_changes_between_members_as_percent_of_their_mean_size": 22.4}, "LDA against r²SCAN+rVV10": {"on_each_member's_sign": {"agree": 3, "disagree": 0}, "on_each_pair's_order": {"agree": 1, "disagree": 0, "too_close_to_tell": 2}, "mean_difference": -13.0, "mean_absolute_difference_as_percent_of_the_mean_size": 57.9, "mean_absolute_difference_in_changes_between_members_as_percent_of_their_mean_size": 86.8}, "HSE06 against r²SCAN+rVV10": {"on_each_member's_sign": {"agree": 3, "disagree": 0}, "on_each_pair's_order": {"agree": 2, "disagree": 0, "too_close_to_tell": 1}, "mean_difference": 2.97, "mean_absolute_difference_as_percent_of_the_mean_size": 13.2, "mean_absolute_difference_in_changes_between_members_as_percent_of_their_mean_size": 47.4}}}, {"quantity": "the polar phase's gap, in eV", "methods_and_checks": ["DFT, from structures that the learned potential PET-MAD proposed. Each semilocal functional has its own relaxations, and any other method is a single point on those of r²SCAN+rVV10. The gap counts a defect's level. The nearest checks against measurements follow. The HSE06 gap, against a film of Hf0.5Zr0.5O2: 6% too high on 1 value (mark 10%). This met our marks."], "members": [{"member": "n = 0 (Zr32O64)", "r²SCAN+rVV10": 4.4, "r²SCAN": 4.4, "PBEsol": 3.87, "LDA": 3.9, "HSE06": 5.52, "G₀W₀@r²SCAN": 5.76}, {"member": "n = 1 (Zr29Nb2MgO64)", "r²SCAN+rVV10": 3.55, "r²SCAN": 3.57, "PBEsol": 3.13, "LDA": 3.14, "HSE06": 4.64}, {"member": "n = 2 (Zr26Nb4Mg2O64)", "r²SCAN+rVV10": 3.36, "r²SCAN": 3.39, "PBEsol": 2.97, "LDA": 2.95, "HSE06": 4.42}], "agreement": {"margin": 0.03, "all methods": {"on_each_member's_sign": {"agree": 3, "disagree": 0}, "on_each_pair's_order": {"agree": 3, "disagree": 0}}, "r²SCAN against r²SCAN+rVV10": {"on_each_member's_sign": {"agree": 3, "disagree": 0}, "on_each_pair's_order": {"agree": 3, "disagree": 0}, "mean_difference": 0.0167, "mean_absolute_difference_as_percent_of_the_mean_size": 0.4, "mean_absolute_difference_in_changes_between_members_as_percent_of_their_mean_size": 2.9}, "PBEsol against r²SCAN+rVV10": {"on_each_member's_sign": {"agree": 3, "disagree": 0}, "on_each_pair's_order": {"agree": 3, "disagree": 0}, "mean_difference": -0.447, "mean_absolute_difference_as_percent_of_the_mean_size": 11.8, "mean_absolute_difference_in_changes_between_members_as_percent_of_their_mean_size": 13.5}, "LDA against r²SCAN+rVV10": {"on_each_member's_sign": {"agree": 3, "disagree": 0}, "on_each_pair's_order": {"agree": 3, "disagree": 0}, "mean_difference": -0.44, "mean_absolute_difference_as_percent_of_the_mean_size": 11.7, "mean_absolute_difference_in_changes_between_members_as_percent_of_their_mean_size": 8.7}, "HSE06 against r²SCAN+rVV10": {"on_each_member's_sign": {"agree": 3, "disagree": 0}, "on_each_pair's_order": {"agree": 3, "disagree": 0}, "mean_difference": 1.09, "mean_absolute_difference_as_percent_of_the_mean_size": 28.9, "mean_absolute_difference_in_changes_between_members_as_percent_of_their_mean_size": 5.8}}}, {"quantity": "the barrier to uniform reversal by the tetragonal structure, in meV per formula unit", "methods_and_checks": ["DFT, from structures that the learned potential PET-MAD proposed. Each semilocal functional has its own relaxations, and any other method is a single point on those of r²SCAN+rVV10. A barrier is its top over the starting state, so it leaves out the larger climb from any lower structure on the way. Barriers have no measured values. The nearest checks against measurements follow, for r²SCAN+rVV10. The steepest slope of a uniform reversal's energy against its polarisation, on the route where it's least, against the coercive fields along c of (111) HfO2 films with Ce, Y or Zr: 7.7 times as large on 5 values (mark 50%). This missed our marks. Films switch by nuclei and moving walls."], "members": [{"member": "n = 0 (Zr32O64)", "r²SCAN+rVV10": 42.2, "r²SCAN": 40.8, "PBEsol": 41.5, "LDA": 39.0, "HSE06": 41.1, "RPA@r²SCAN": 45.6}, {"member": "n = 1 (Zr29Nb2MgO64)", "r²SCAN+rVV10": 35.0, "r²SCAN": 32.4, "PBEsol": 35.6, "LDA": 35.3, "HSE06": 31.7}, {"member": "n = 2 (Zr26Nb4Mg2O64)", "r²SCAN+rVV10": 31.3, "r²SCAN": 27.9, "PBEsol": 33.0, "LDA": 33.1, "HSE06": 27.0}], "agreement": {"margin": 2.0, "all methods": {"on_each_member's_sign": {"agree": 3, "disagree": 0}, "on_each_pair's_order": {"agree": 3, "disagree": 0}}, "r²SCAN against r²SCAN+rVV10": {"on_each_member's_sign": {"agree": 3, "disagree": 0}, "on_each_pair's_order": {"agree": 3, "disagree": 0}, "mean_difference": -2.47, "mean_absolute_difference_as_percent_of_the_mean_size": 6.8, "mean_absolute_difference_in_changes_between_members_as_percent_of_their_mean_size": 18.3}, "PBEsol against r²SCAN+rVV10": {"on_each_member's_sign": {"agree": 3, "disagree": 0}, "on_each_pair's_order": {"agree": 3, "disagree": 0}, "mean_difference": 0.533, "mean_absolute_difference_as_percent_of_the_mean_size": 2.8, "mean_absolute_difference_in_changes_between_members_as_percent_of_their_mean_size": 22.0}, "LDA against r²SCAN+rVV10": {"on_each_member's_sign": {"agree": 3, "disagree": 0}, "on_each_pair's_order": {"agree": 3, "disagree": 0}, "mean_difference": -0.367, "mean_absolute_difference_as_percent_of_the_mean_size": 4.9, "mean_absolute_difference_in_changes_between_members_as_percent_of_their_mean_size": 45.9}, "HSE06 against r²SCAN+rVV10": {"on_each_member's_sign": {"agree": 3, "disagree": 0}, "on_each_pair's_order": {"agree": 3, "disagree": 0}, "mean_difference": -2.9, "mean_absolute_difference_as_percent_of_the_mean_size": 8.0, "mean_absolute_difference_in_changes_between_members_as_percent_of_their_mean_size": 29.4}}}, {"quantity": "the barrier to uniform reversal across the cation planes, in meV per formula unit", "methods_and_checks": ["DFT, from structures that the learned potential PET-MAD proposed. Each semilocal functional has its own relaxations, and any other method is a single point on those of r²SCAN+rVV10. A barrier is its top over the starting state, so it leaves out the larger climb from any lower structure on the way. Barriers have no measured values. The nearest checks against measurements follow, for r²SCAN+rVV10. The steepest slope of a uniform reversal's energy against its polarisation, on the route where it's least, against the coercive fields along c of (111) HfO2 films with Ce, Y or Zr: 7.7 times as large on 5 values (mark 50%). This missed our marks. Films switch by nuclei and moving walls."], "members": [{"member": "n = 0 (Zr32O64)", "r²SCAN+rVV10": 129.1, "r²SCAN": 142.4, "PBEsol": 134.8, "LDA": 130.7, "HSE06": 163.8, "RPA@r²SCAN": 144.0}, {"member": "n = 1 (Zr29Nb2MgO64)", "r²SCAN+rVV10": 123.7, "r²SCAN": 136.3, "PBEsol": 128.9, "LDA": 125.4, "HSE06": 156.1}, {"member": "n = 2 (Zr26Nb4Mg2O64)", "r²SCAN+rVV10": 128.7, "r²SCAN": 140.8, "PBEsol": 132.8, "LDA": 129.6, "HSE06": 159.2}], "agreement": {"margin": 2.0, "all methods": {"on_each_member's_sign": {"agree": 3, "disagree": 0}, "on_each_pair's_order": {"agree": 2, "disagree": 0, "too_close_to_tell": 1}}, "r²SCAN against r²SCAN+rVV10": {"on_each_member's_sign": {"agree": 3, "disagree": 0}, "on_each_pair's_order": {"agree": 2, "disagree": 0, "too_close_to_tell": 1}, "mean_difference": 12.7, "mean_absolute_difference_as_percent_of_the_mean_size": 10.0, "mean_absolute_difference_in_changes_between_members_as_percent_of_their_mean_size": 22.2}, "PBEsol against r²SCAN+rVV10": {"on_each_member's_sign": {"agree": 3, "disagree": 0}, "on_each_pair's_order": {"agree": 2, "disagree": 0, "too_close_to_tell": 1}, "mean_difference": 5.0, "mean_absolute_difference_as_percent_of_the_mean_size": 3.9, "mean_absolute_difference_in_changes_between_members_as_percent_of_their_mean_size": 29.6}, "LDA against r²SCAN+rVV10": {"on_each_member's_sign": {"agree": 3, "disagree": 0}, "on_each_pair's_order": {"agree": 2, "disagree": 0, "too_close_to_tell": 1}, "mean_difference": 1.4, "mean_absolute_difference_as_percent_of_the_mean_size": 1.1, "mean_absolute_difference_in_changes_between_members_as_percent_of_their_mean_size": 14.8}, "HSE06 against r²SCAN+rVV10": {"on_each_member's_sign": {"agree": 3, "disagree": 0}, "on_each_pair's_order": {"agree": 2, "disagree": 0, "too_close_to_tell": 1}, "mean_difference": 32.5, "mean_absolute_difference_as_percent_of_the_mean_size": 25.6, "mean_absolute_difference_in_changes_between_members_as_percent_of_their_mean_size": 77.8}}}, {"quantity": "the barrier on the lowest free path found, in meV per formula unit", "methods_and_checks": ["DFT, from structures that the learned potential PET-MAD proposed. Each semilocal functional has its own relaxations, and any other method is a single point on those of r²SCAN+rVV10. A barrier is its top over the starting state, so it leaves out the larger climb from any lower structure on the way. On a free path the rows of atoms needn't reverse in step, so its barrier depends on the cell's size. The main method is r²SCAN+rVV10. The other methods have only the saddle that is highest in the main one. Barriers have no measured values. The nearest checks against measurements follow, for r²SCAN+rVV10. The steepest slope of a uniform reversal's energy against its polarisation, on the route where it's least, against the coercive fields along c of (111) HfO2 films with Ce, Y or Zr: 7.7 times as large on 5 values (mark 50%). This missed our marks. Films switch by nuclei and moving walls."], "members": [{"member": "n = 0 (Zr32O64)", "note": "Its rows are in step at its top.", "r²SCAN+rVV10": 42.2, "r²SCAN": 40.8, "PBEsol": 41.6, "LDA": 38.3, "HSE06": 40.9}, {"member": "n = 1 (Zr29Nb2MgO64)", "r²SCAN+rVV10": 31.3, "r²SCAN": 29.3, "PBEsol": 31.5, "LDA": 28.4, "HSE06": 28.7}, {"member": "n = 2 (Zr26Nb4Mg2O64)", "r²SCAN+rVV10": 26.9, "r²SCAN": 26.1, "PBEsol": 28.0, "LDA": 22.1, "HSE06": 27.1}], "agreement": {"margin": 2.0, "all methods": {"on_each_member's_sign": {"agree": 3, "disagree": 0}, "on_each_pair's_order": {"agree": 2, "disagree": 0, "too_close_to_tell": 1}}, "r²SCAN against r²SCAN+rVV10": {"on_each_member's_sign": {"agree": 3, "disagree": 0}, "on_each_pair's_order": {"agree": 3, "disagree": 0}, "mean_difference": -1.4, "mean_absolute_difference_as_percent_of_the_mean_size": 4.2, "mean_absolute_difference_in_changes_between_members_as_percent_of_their_mean_size": 7.8}, "PBEsol against r²SCAN+rVV10": {"on_each_member's_sign": {"agree": 3, "disagree": 0}, "on_each_pair's_order": {"agree": 3, "disagree": 0}, "mean_difference": 0.233, "mean_absolute_difference_as_percent_of_the_mean_size": 1.9, "mean_absolute_difference_in_changes_between_members_as_percent_of_their_mean_size": 11.1}, "LDA against r²SCAN+rVV10": {"on_each_member's_sign": {"agree": 3, "disagree": 0}, "on_each_pair's_order": {"agree": 3, "disagree": 0}, "mean_difference": -3.87, "mean_absolute_difference_as_percent_of_the_mean_size": 11.6, "mean_absolute_difference_in_changes_between_members_as_percent_of_their_mean_size": 12.4}, "HSE06 against r²SCAN+rVV10": {"on_each_member's_sign": {"agree": 3, "disagree": 0}, "on_each_pair's_order": {"agree": 2, "disagree": 0, "too_close_to_tell": 1}, "mean_difference": -1.23, "mean_absolute_difference_as_percent_of_the_mean_size": 4.1, "mean_absolute_difference_in_changes_between_members_as_percent_of_their_mean_size": 18.3}}}, {"quantity": "the polarisation that reverses by the tetragonal structure, in μC/cm²", "methods_and_checks": ["DFT, from structures that the learned potential PET-MAD proposed. Each semilocal functional has its own relaxations, and any other method is a single point on those of r²SCAN+rVV10. The nearest checks against measurements follow, for r²SCAN+rVV10. The polarisation by the tetragonal route, against spontaneous ones inferred from Y-doped HfO2 films: 12% off on 3 values (mark 20%). This met our marks. That polarisation, against √3 times the remanent one of (111) HfO2 films with Ce, Y or Zr: 2.1 times as large on 5 values (mark 20%); the changes are 46% off; 2 of 2 go the right way. This missed our marks. A remanent value counts only the part of a film that is polar and switches."], "members": [{"member": "n = 0 (Zr32O64)", "r²SCAN+rVV10": 53.7, "r²SCAN": 51.7, "PBEsol": 54.5, "LDA": 56.4}, {"member": "n = 1 (Zr29Nb2MgO64)", "r²SCAN+rVV10": 53.4, "r²SCAN": 51.1, "PBEsol": 54.3, "LDA": 56.6}, {"member": "n = 2 (Zr26Nb4Mg2O64)", "r²SCAN+rVV10": 52.3, "r²SCAN": 49.0, "PBEsol": 53.3, "LDA": 55.9}], "agreement": {"margin": 0.3, "all methods": {"on_each_member's_sign": {"agree": 3, "disagree": 0}, "on_each_pair's_order": {"agree": 2, "disagree": 0, "too_close_to_tell": 1}}, "r²SCAN against r²SCAN+rVV10": {"on_each_member's_sign": {"agree": 3, "disagree": 0}, "on_each_pair's_order": {"agree": 2, "disagree": 0, "too_close_to_tell": 1}, "mean_difference": -2.53, "mean_absolute_difference_as_percent_of_the_mean_size": 4.8, "mean_absolute_difference_in_changes_between_members_as_percent_of_their_mean_size": 92.9}, "PBEsol against r²SCAN+rVV10": {"on_each_member's_sign": {"agree": 3, "disagree": 0}, "on_each_pair's_order": {"agree": 2, "disagree": 0, "too_close_to_tell": 1}, "mean_difference": 0.9, "mean_absolute_difference_as_percent_of_the_mean_size": 1.7, "mean_absolute_difference_in_changes_between_members_as_percent_of_their_mean_size": 14.3}, "LDA against r²SCAN+rVV10": {"on_each_member's_sign": {"agree": 3, "disagree": 0}, "on_each_pair's_order": {"agree": 2, "disagree": 0, "too_close_to_tell": 1}, "mean_difference": 3.17, "mean_absolute_difference_as_percent_of_the_mean_size": 6.0, "mean_absolute_difference_in_changes_between_members_as_percent_of_their_mean_size": 64.3}}}, {"quantity": "the polarisation that reverses across the cation planes, in μC/cm²", "methods_and_checks": ["DFT, from structures that the learned potential PET-MAD proposed. Each semilocal functional has its own relaxations, and any other method is a single point on those of r²SCAN+rVV10. The nearest checks against measurements follow, for r²SCAN+rVV10. The polarisation by the tetragonal route, against spontaneous ones inferred from Y-doped HfO2 films: 12% off on 3 values (mark 20%). This met our marks. That polarisation, against √3 times the remanent one of (111) HfO2 films with Ce, Y or Zr: 2.1 times as large on 5 values (mark 20%); the changes are 46% off; 2 of 2 go the right way. This missed our marks. A remanent value counts only the part of a film that is polar and switches."], "members": [{"member": "n = 0 (Zr32O64)", "r²SCAN+rVV10": 66.5, "r²SCAN": 67.8, "PBEsol": 66.2, "LDA": 66.1}, {"member": "n = 1 (Zr29Nb2MgO64)", "r²SCAN+rVV10": 67.4, "r²SCAN": 69.0, "PBEsol": 67.1, "LDA": 66.7}, {"member": "n = 2 (Zr26Nb4Mg2O64)", "r²SCAN+rVV10": 68.7, "r²SCAN": 71.3, "PBEsol": 68.5, "LDA": 67.8}], "agreement": {"margin": 0.3, "all methods": {"on_each_member's_sign": {"agree": 3, "disagree": 0}, "on_each_pair's_order": {"agree": 3, "disagree": 0}}, "r²SCAN against r²SCAN+rVV10": {"on_each_member's_sign": {"agree": 3, "disagree": 0}, "on_each_pair's_order": {"agree": 3, "disagree": 0}, "mean_difference": 1.83, "mean_absolute_difference_as_percent_of_the_mean_size": 2.7, "mean_absolute_difference_in_changes_between_members_as_percent_of_their_mean_size": 59.1}, "PBEsol against r²SCAN+rVV10": {"on_each_member's_sign": {"agree": 3, "disagree": 0}, "on_each_pair's_order": {"agree": 3, "disagree": 0}, "mean_difference": -0.267, "mean_absolute_difference_as_percent_of_the_mean_size": 0.4, "mean_absolute_difference_in_changes_between_members_as_percent_of_their_mean_size": 4.5}, "LDA against r²SCAN+rVV10": {"on_each_member's_sign": {"agree": 3, "disagree": 0}, "on_each_pair's_order": {"agree": 3, "disagree": 0}, "mean_difference": -0.667, "mean_absolute_difference_as_percent_of_the_mean_size": 1.0, "mean_absolute_difference_in_changes_between_members_as_percent_of_their_mean_size": 22.7}}}]}